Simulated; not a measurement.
{"material": "amorphous Si₀.₇Ba₀.₃O₁.₀₃N₀.₄₄ on monolayer MoSe₂", "family": "amorphous insulators on monolayer channels", "design": {"channel": "MoSe2", "host": "Si", "guest": "Ba", "share": 0.3, "nitrogen": 0.3}, "what": "band alignment of amorphous Si₀.₇Ba₀.₃O₁.₀₃N₀.₄₄ and monolayer MoSe₂, as the mean of 4 stacks", "method": "A stack is periodic, with one perfect trigonal prismatic sheet of 12 formula units between the two faces of a film of the insulator. The film was melted and quenched alone by the learned potential PET-MAD, with every mass set to 25 u, and four hydrogens on each face, which extra anions balance (two H₂O in an oxide). Restraints kept it within 21 Å, the anions apart, and each hydrogen on an anion near its face. That potential, with D3's dispersion, laid the sheet on the film and set the stack's height. Then r²SCAN+rVV10 relaxed its atoms for up to about eight steps at Γ, and r²SCAN at one other k-point lined up the sheet and the film's middle by the potentials at their atoms. The insulator's edges are medians over 6 cells of the glass alone, which PET-MAD quenched and r²SCAN relaxed. They are from PBE0 with 1/ε∞ of exact exchange, in one snapshot of PET-MAD's zero-point and 300 K vibrations. The sheet is cut from the 2H crystal, as r²SCAN+rVV10 relaxes that. Its edges are the free sheet's in HSE06, each moved as spin–orbit coupling moves r²SCAN's. The code is our DFT code, but for the crystal, the spin–orbit shifts and the glass's ε∞, which are VASP's. VASP is version 6.6.1, in our patched build r9 for the channel, and its unpatched build for the permittivity. Stacks and cells of the glass are tested by their structures, with limits of our own, and those that fail are left out of the means. A stack fails if its film flew apart in the melt, if its film is polarised, if it holds a molecule of N₂, or if it partly crystallised. A cell of the glass fails for either of the last two reasons, and also counts as partly crystallised if neighbouring cations' bond-order vectors q₆ overlap by over 0.5 on average. One with a bond between two anions is also run in r²SCAN on 2×2×2 k-points, and fails unless it has a gap of at least 0.5 eV there. Any that fail several tests are counted under only one. The method's own check against measurements was made without these tests. A film counts as polarised if its ions' formal charges, such as −2 for O, add up to a dipole of over 15 e Å, or if its potential varies by over 1 eV with depth. That potential is r²SCAN's at the atoms, less the bulk glass's, averaged over each of six layers 3 Å deep, and without the part that the two surfaces share in the median of this design's films. The optical permittivity is from r²SCAN in VASP.", "check_against_measurements": {"summary": "This method failed its check, against 20 barriers for holes by photoemission on MoS₂ and WS₂ of one or more layers. A change of insulator was 1.31 eV off (root mean square), where 0.5 was allowed and predicting no change gives 1.28. The values were 1.0 eV off, and the worst, one each of TiO₂ and ZnO, 2.5 eV. Three changes of channel on silica were 0.95 eV off, against 0.57. Six conduction edges by internal photoemission were from 0.4 eV too low to 1.4 eV too high. These figures are from before hydrogen was tethered to the anions in the melt. The channel's gap, which the barrier for electrons subtracts, is unchecked, as are the density, the permittivity and the bonds.", "properties": {}}, "caveats": ["A stack has a gap if r²SCAN gives it over 0.3 eV at its one k-point. The others are averaged in, and the mean is unsound if they are the majority.", "By our own rule, a cell is partly crystallised if its cations' strongest Bragg peak is over half a perfect crystal's. Glassy ones have 0.15 to 0.4 of it, and some lie between.", "The hybrid's gaps of these glasses can miss those of real films by about 2 eV either way. Silica's is 9.9 eV against a measured 8.9 (Afanas'ev and Stesmans, 2000).", "The quick quench leaves defects in some films, such as molecules of water, or silicon with under four anions."], "caution": "Some of these results are doubtful; see the notes after them.", "percent_of_stacks_with_a_gap": 100.0, "channel_gap_ev": 1.799, "values": {"electron_barrier_ev": 2.597, "hole_barrier_ev": 1.118, "insulator_gap_ev": 5.514, "density_g_cm3": 3.534, "optical_permittivity": 2.895}, "standard_errors_of_sampling": {"electron_barrier_ev": 0.258, "hole_barrier_ev": 0.269, "insulator_gap_ev": 0.216, "density_g_cm3": 0.037, "optical_permittivity": 0.03}, "standard_deviation_between_stacks_ev": 0.443, "with_the_glass_edges_from": {"r2scan": {"electron_barrier_ev": 1.868, "hole_barrier_ev": -0.305}, "hse06": {"electron_barrier_ev": 2.048, "hole_barrier_ev": 0.334}, "dielectric_dependent_pbe0_at_rest": {"electron_barrier_ev": 2.669, "hole_barrier_ev": 1.274}}, "tests_of_the_structures": {"stacks": {"calculated": 16, "passed": 4, "polarised": 12}, "cells_of_the_glass": {"calculated": 6, "passed": 6}}, "estimate_for_four_sheets": {"how": "No such stack was calculated. Four free sheets' edges are placed by the potentials at their outermost sheet's atoms, in the monolayer's line-up. They are from a 6×6 k-mesh, which can widen the gap by about 0.1 eV.", "electron_barrier_ev": 2.636, "hole_barrier_ev": 1.339, "channel_gap_ev": 1.539}, "definitions": "The barrier for holes is the channel's valence edge less the insulator's, and that for electrons is the insulator's conduction edge less the channel's. By our own rule, the glass's valence edge passes over one filled level for every 20 anions, which in oxides usually puts it 0.2 to 0.7 eV under the highest, and with nitrogen can put it further. Its conduction edge passes over up to as many empty levels that are spread over fewer than ten atoms.", "notes_on_the_results": {"caveats": ["The barriers rest on the dipoles of the film's faces, which the potential and the assumed amount of hydrogen set, and the standard errors leave that out. The potential feels no long-range field, and nothing keeps a film unpolarised. So a stack's barriers are for the film's middle, between faces whose own can differ by up to 1 eV in the stacks that count. An insulator that is grown on a sheet may meet it quite differently, and its screening of the sheet's gap isn't included."]}, "run_times": ["r²SCAN and HSE06 on the channel in our DFT code, 2 runs (3 to 12 atoms): 10 to 58 s each on 16 vCPUs (AMD EPYC).", "melt, quench and vibrations of the glass with PET-MAD, 6 runs (114 atoms): 2,363 to 2,524 s each on 4 vCPUs (AMD EPYC).", "r²SCAN relaxation of the glass in our DFT code, 6 runs (114 atoms): 222 to 1,171 s each on 16 vCPUs (AMD EPYC, Intel Xeon).", "levels of the glass in our DFT code, once with HSE06 and twice with dielectric-dependent PBE0, 6 runs (114 atoms): 201 to 452 s each on 16 vCPUs (AMD EPYC).", "melt and quench of the film with PET-MAD, 16 runs (143 atoms): 2,017 to 3,082 s each on 4 vCPUs (AMD EPYC).", "relaxation of the sheet on the film with PET-MAD and D3, 16 runs (179 atoms): 481 to 896 s each on 4 vCPUs (AMD EPYC).", "r²SCAN+rVV10 relaxation of the stack in our DFT code, 16 runs (179 atoms): 82 to 290 s each on 16 vCPUs (AMD EPYC, Intel Xeon)."]}